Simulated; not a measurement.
{"formula": "Na4Ho3TmSe8", "space_group": "R-3m", "property": "relaxed structure and formation energy", "method": {"name": "r²SCAN+rVV10", "program": "our DFT code"}, "notes": ["A learned potential took the relaxation's first steps, and DFT finished it. No distortion of lower symmetry was looked for, except any that an order of spins or orbitals brings, so the crystal may be unstable against one.", "The hull is built from a list of measured and predicted phases of these elements, in the same method. Most of those were relaxed by a learned potential and then loosely by DFT, which in a few left the potential's cell as it was.", "A label such as Na1 counts that element's sites, in the structure's order.", "The formation energy is relative to bcc Na, hcp Ho (taken without spin, though weak 5d moments would lower that metal by about 20 meV per atom in r²SCAN with 4f frozen), hcp Tm (taken without spin, though weak 5d moments would lower that metal by about 25 meV per atom in r²SCAN with 4f frozen) and trigonal Se.", "Our list of phases has no other structure of this formula, so none was compared.", "Ho and Tm are calculated as trivalent, with their 4f electrons held in the core, so those moments and levels are left out. Their PAW files are pslibrary's, regenerated with an added f projector that was set by agreement with VASP.", "Holding 4f in the core leaves false steps in formation energy from one lanthanide to the next. The energy above the hull mostly cancels these steps. A frozen 4f shell overstates the lanthanides' contraction. In our r²SCAN tests against measured cells, insulators' volumes were typically 2% too large with Pr or Nd and 1 to 2% too small with Dy to Tm, against 0.5% too large with Y, La or Lu. Tm's empty 4f level may really lie below the conduction band, and narrow the gap.", "The gap in r²SCAN+rVV10 is usually too narrow, unless a real 4f level lies inside it."], "caution": "Some of these results are doubtful; see the notes after them.", "structure": {"cell": {"a": 8.151, "c": 20.58}, "sites": [["Na", "3a", 0, 0, 0], ["Na", "9e", 0.5, 0, 0], ["Ho", "9d", 0.5, 0, 0.5], ["Tm", "3b", 0, 0, 0.5], ["Se", "6c", 0, 0, 0.244], ["Se", "18h", 0.1657, 0.8343, 0.577]], "relaxed_in": "r²SCAN+rVV10", "before_relaxation": {"source": "a calculated one from the Alexandria database", "space_group": "R-3m", "cell": {"a": 8.241, "c": 21.015}, "sites": [["Na", "3a", 0, 0, 0], ["Na", "9e", 0.5, 0, 0], ["Ho", "9d", 0.5, 0, 0.5], ["Tm", "3b", 0, 0, 0.5], ["Se", "6c", 0, 0, 0.2429], ["Se", "18h", 0.1658, 0.8342, 0.5759]]}}, "values": {"formation_energy_eV_per_atom": -1.993, "energy_above_hull_meV_per_atom": 0, "band_gap_eV": 2.2, "density_g_per_cm3": 5.84, "volume_Å3_per_atom": 24.67, "magnetic_order_without_4f_moments": "none", "dimensions_of_bonding": 3, "is_polar": false, "nearest_neighbours_Å": {"Tm–Se": 2.83, "Ho–Se": 2.84, "Na–Se": 2.99}, "neighbours": {"Na1": "6 Se at 3.00 Å [NaSe₆ octahedron, angles 86 to 94°]", "Na2": "6 Se at 2.99 Å [NaSe₆ octahedron, angles 85 to 95°]", "Ho": "6 Se at 2.84 Å [HoSe₆ octahedron]", "Tm": "6 Se at 2.83 Å [TmSe₆ octahedron]", "Se1": "3 Ho at 2.84 Å and 3 Na at 2.99 Å", "Se2": "1 Tm at 2.83 Å, 2 Ho at 2.84 Å and 3 Na (2 at 2.99 and 1 at 3.00 Å)"}, "lowest_mixture_of_other_formulas": [{"formula": "NaHoSe2", "space_group": "R-3m", "share_of_atoms": 0.75, "formation_energy_eV_per_atom": -1.994, "structure_is_from": "the Materials Project"}, {"formula": "NaTmSe2", "space_group": "R-3m", "share_of_atoms": 0.25, "formation_energy_eV_per_atom": -1.99, "structure_is_by_analogy": true}], "energy_above_that_mixture_meV_per_atom": 0}, "notes_on_the_results": {"notes": ["Through its 6 Se, Na1 shares edges with 6 Na and 6 Ho, and corners with 6 Tm. Through its 6 Se, Na2 shares edges with 6 Na, 4 Ho and 2 Tm, and corners with 6 Ho. Through its 6 Se, Ho shares edges with 6 Na, 4 Ho and 2 Tm, and corners with 6 Na. Through its 6 Se, Tm shares edges with 6 Na and 6 Ho, and corners with 6 Na.", "No moments survive from a start with parallel spins.", "Whether the band gap is direct is left open, since the calculated cell is nearly 4 copies of a smaller one, whose bands it folds together."], "on_the_method": {"known_error": "On compounds with a large volume per atom in our tests, it missed measured formation enthalpies by 0.06 eV per atom and volumes by 1.7% on average. Its competing phases and elements may have used any of our builds. Put on one zero, their energies agreed within 0.13 meV per atom in nine of ten, but about one magnetic run in fifty ended in another state."}}, "run_times": {"relaxation_and_ground_state": ["The learned potential PET-OMat, first guess at the structure, which DFT may not use (16 atoms): 14 s on 4 vCPUs (AMD EPYC).", "Our DFT code, r²SCAN+rVV10 single point, 2 runs (16 atoms): 18 s (3×3×3 k-mesh, spin-polarised) and 30 s (100 k-points) on 4 vCPUs (Intel Xeon).", "Our DFT code, r²SCAN+rVV10 relaxation (16 atoms, 3×3×3 k-mesh, 5 steps): 18 s on 16 vCPUs (Intel Xeon).", "Our DFT code, r²SCAN+rVV10 single point with band energies (16 atoms, 3×3×3 k-mesh, bands at 35 k-points): 15 s on 16 vCPUs (Intel Xeon).", "Our DFT code, r²SCAN+rVV10 single point with band energies (16 atoms, 3×3×3 k-mesh, bands at 3 k-points): 13 s on 4 vCPUs (Intel Xeon).", "Together these used 14 vCPU-minutes."]}}